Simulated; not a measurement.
{"formula": "SrMnN3", "space_group": "Cmcm", "property": "electric field gradients and quadrupole couplings", "method": {"name": "r²SCAN", "program": "dft", "known_error": "In our tests on 74 crystals, none a known magnet or with a U, 83 quadrupole couplings lay typically 10% from the measured ones, but small ones can be far off, and in four salts with nearly degenerate d orbitals Fe's Mössbauer splittings were mostly 1.6 to 3 times too large."}, "notes": ["The gradients are for atoms at rest. Vzz is the tensor's principal value of largest size. A coupling is the size of eQVzz/h, for the isotope's tabulated quadrupole moment Q (Stone, IAEA, INDC(NDS)-0833, 2021). A site's number counts its element's sites in the structure's order.", "The gradients are those of the magnetic state, whose order, uneven filling of the orbitals or slight distortion can give a site a gradient or an asymmetry that the structure's symmetry forbids. Where it makes a site's atoms differ, the largest is given. An NQR line leaves out the hyperfine field of that order, which would split it.", "The remaining notes are on the crystal's structure and ground state.", "r²SCAN can give a metal moments that are too large, or that the real one lacks, and can choose the wrong order."], "caution": "Some of these results are doubtful; see the notes after them.", "structure": {"cell": {"a": 4.094, "b": 11.976, "c": 5.558}, "sites": [["Sr", "4c", 0, 0.3741, 0.25], ["Mn", "4c", 0, 0.0901, 0.25], ["N", "4a", 0, 0, 0], ["N", "8g", 0.1536, 0.6857, 0.25]], "relaxed_in": "r²SCAN", "starting_structure": "a calculated one from the Alexandria database"}, "values": {"sites": {"Sr": {"Vzz_1e21_V_per_m2": 3.1, "asymmetry": 0.21, "isotope": "87Sr", "quadrupole_coupling_size_MHz": 22.9, "highest_NQR_line_MHz": 3.8}, "Mn": {"Vzz_1e21_V_per_m2": -1.96, "asymmetry": 0.51, "Vzz_axis": "along a", "isotope": "55Mn", "quadrupole_coupling_size_MHz": 15.6, "highest_NQR_line_MHz": 4.49}, "N1": {"Vzz_1e21_V_per_m2": -2.04, "asymmetry": 0.28, "isotope": "14N", "quadrupole_coupling_size_MHz": 1.01, "highest_NQR_line_MHz": 0.825}, "N2": {"Vzz_1e21_V_per_m2": -2.59, "asymmetry": 0.49, "isotope": "14N", "quadrupole_coupling_size_MHz": 1.28, "highest_NQR_line_MHz": 1.11}}}, "ground_state": {"method": "r²SCAN", "program": "dft", "energy_above_hull_meV_per_atom": 65, "magnetic_order": "antiferromagnetic"}, "notes_on_the_results": {"notes": ["By Löwdin's projections, Mn's d orbitals hold 5.57 electrons, and dxy + dx²−y² − (dxz + dyz)/2 − dz² is −0.15, with z along the axis of Vzz. These counts move charge from anions to cations, so they compare only between sites with like neighbours, and to about 0.03 electron. A positive imbalance makes Vzz more positive, but uneven p orbitals, which aren't counted, often outweigh it.", "At Sr, N1 and N2, a coarser mesh of k-points may change the gradient by up to a quarter, or by 0.04 × 10²¹ V/m² where it is small.", "The remaining notes are on the crystal's structure and ground state.", "Without a U, r²SCAN may turn an insulating nitride with moments into a metal: in our tests HSE06 opened a gap of over 0.3 eV in 12 of 40 such metals."]}, "run_times": {"this_property": ["r²SCAN single point with electric field gradients, 2 runs (10 atoms, spin-polarised): 96 s (1,440 k-points) and 2.8 min (3,000 k-points) on 16 vCPUs (AMD EPYC).", "r²SCAN single point (10 atoms, 648 k-points, spin-polarised): 62 s on 16 vCPUs (AMD EPYC).", "Together these used 87 vCPU-minutes."]}}